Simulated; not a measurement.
{"fragment": "SiCl2SiCl3", "formula": "Si2Cl5", "face": "TiSi(210)", "about": "Part of a network of reactions for the thermal atomic layer deposition of TiSi on itself. The slab was cut from the crystal at rev-vdW-DF2's lattice (a = 6.520, b = 3.632, c = 4.994 Å), and is 8.2 Å thick, with its lowest 56% of atoms held and Si outermost. In rev-vdW-DF2 it had the lowest surface energy of 38 endings of 9 low-index faces that aren't polar, each in its smallest cell, at chemical potentials midway between those of the film's equilibria with its two neighbouring solids. In rev-vdW-DF2's tests of this slab with Cl, CO and an adatom, a finer k-mesh than the energies' moved an energy of adsorption by up to 0.005 eV (0.3%), a wider cell (where the site was the same) by 0.006 eV (0.4%), and more held layers by 0.03 eV (1.6%), where the percentages are of those energies' mean size.", "method": "Plane-wave PAW DFT. rev-vdW-DF2 made the structures and vibrations, from starts that learned potentials proposed, and r²SCAN+rVV10, optB88-vdW and RPBE are single points on those structures. optB88-vdW is close kin to rev-vdW-DF2, so their agreement shows little, and RPBE has no dispersion, so it binds large fragments too weakly. A star marks what is adsorbed. Each fragment is alone in its cell on a clean face, where a film that grows is crowded and rough. Energies are electronic, with no zero-point energy unless they say so. The slab is Ti32Si32, with its lowest 36 atoms held, in a cell of 0.97 nm² by 27.5 Å, with a dipole correction. Its k-mesh is 2×2 shifted for structures and 3×3 shifted for energies, which are extrapolated from a Gaussian smearing of 0.2 eV. Each energy had a search for lower electronic states. rev-vdW-DF2's also tested for a magnet, and the other methods have spin only where it found one. Free molecules and solids were relaxed in rev-vdW-DF2 too, in cells and meshes of their own, and each method has one cutoff for them and the slab. Atoms count as bonded within 1.22 times the sum of their covalent radii plus 0.1 Å, and hollows of different stacking aren't told apart. Wavenumbers are with the slab held still, so by the reduced mass the stretch of a bond to one of its atoms is too low, by up to about half where that atom is much the lighter.", "search": "The learned potential PET-MAD relaxed 112 starts, which were made by docking it at random sites. It then tried 96 changes to the lowest. Another learned potential relaxed 144 more starts. DFT relaxed 5 of the proposed structures.", "known_errors": ["Against 9 binding energies of H, O and small molecules on Ru, Rh and Ir, derived from measurements, the mean absolute error was 0.33 eV (29% of the mean size) in rev-vdW-DF2, 0.49 (43%) in r²SCAN+rVV10, 0.33 (29%) in optB88-vdW and 0.29 (25%) in RPBE. In rev-vdW-DF2, all of them were too strong. RPBE's error is mostly that of NH₃ and two alkanes, which it binds too weakly or not at all. In rev-vdW-DF2, 7 differences between them of over 0.2 eV (0.61 on average) were 25% off, and 100% had the right sign. So rev-vdW-DF2 missed our pass mark (0.2 eV and 25%, with differences under 50% off and 85% right in sign). Trends between faces are barely tested. No measured case had a halogen, a precursor or a large ligand, or was on Mo or a compound.", "A random 75 early fragments were searched again, about three times as hard and from another seed. In rev-vdW-DF2 that found a state over 0.1 eV lower (3% of a mean formation energy) in 6 of them, by at most 0.8 eV. The larger ones among them had had about 50 to 65 starts on PET-MAD, where later ones have 112."], "first_starts_that_became_something_else_on_PET-MAD": {"SiCl2SiCl2* + Cl*": 14, "SiCl3SiCl* + Cl*": 7, "SiCl2SiCl* + 2 Cl*": 1}, "formation_energy_eV": {"reaction": "5 HCl(g) + 2 SiH4(g) → SiCl2SiCl3* + 6.5 H2(g)", "rev-vdW-DF2": -6.09, "r²SCAN+rVV10": -6.11, "optB88-vdW": -6.25, "RPBE": -3.92, "range": "2.33 eV, 42% of their mean size (0.16 eV without RPBE)", "signs": "agree"}, "in_rev-vdW-DF2": {"bonded": "Cl to 1 Ti (×3); Si to 1 Ti", "bonds_to_the_slab_Å": {"Cl1–Ti(s)": [2.61], "Si2–Ti(s)": [2.44], "Cl3–Ti(s)": [2.66], "Cl6–Ti(s)": [2.65]}, "own_bonds_Å": {"Cl1–Si2": 2.25, "Si2–Cl3": 2.23, "Si2–Si4": 2.4, "Si4–Cl5": 2.06, "Si4–Cl6": 2.16, "Si4–Cl7": 2.06}, "bader_charge_e": -0.85, "bader_charges_e": {"Cl1": -0.71, "Si2": 0.9, "Cl3": -0.72, "Si4": 1.85, "Cl5": -0.73, "Cl6": -0.74, "Cl7": -0.71}, "work_function_eV": {"clean": 4.59, "with_it": 4.87}, "d_band_centre_of_the_bonded_atoms_when_clean_eV": 1.02, "largest_move_of_a_slab_atom_Å": 0.21, "wavenumbers_cm-1": "26 38 49 57 77 86 100 127 141 153 165 165 177 191 237 316 325 371 441 529 553", "poses_and_their_eV_above_it_on_the_structures_mesh": [["Cl to 1 Ti (×3); Si to 1 Ti", 0.0], ["Cl to 1 Ti (×3); Si to 1 Si and 1 Ti", 0.23], ["Cl to 1 Ti (×2); Si to 1 Ti", 0.3], ["Si to 2 Ti; Cl to 1 Ti (×2)", 0.35], ["Cl to 1 Ti (×3); Si to 1 Si and 2 Ti", 0.43]], "structure_Å": "Cl1 0.00 0.00 2.27; Si2 1.92 -0.85 1.48; Cl3 1.65 -2.91 2.29; Si4 3.43 0.01 3.14; Cl5 3.16 2.04 3.45; Cl6 5.43 -0.12 2.36; Cl7 3.54 -0.92 4.97; Ti(s) -0.31 0.74 -0.22; Ti(s) 2.50 -0.50 -0.86; Ti(s) 1.90 -3.63 -0.26; Ti(s) 5.67 -0.30 -0.28"}, "run_times": ["a search for a fragment's poses with the learned potential PET-MAD (71 atoms): 513 s on 16 vCPUs (Intel Xeon).", "relaxations with a learned potential, and not DFT (71 atoms): 24 s on one shared H100.", "rev-vdW-DF2 relaxation of a slab, 6 runs (64 to 71 atoms): 50 to 122 s each on 16 vCPUs (AMD EPYC, Intel Xeon).", "rev-vdW-DF2 single point on a slab, with a search for lower electronic states, 3 runs (64 to 71 atoms): 33 to 312 s each on 16 vCPUs (AMD EPYC, Intel Xeon).", "r²SCAN+rVV10 single point on a slab, with a search for lower electronic states, 2 runs (64 to 71 atoms): 89 to 99 s each on 16 vCPUs (AMD EPYC).", "optB88-vdW single point on a slab, with a search for lower electronic states, 2 runs (64 to 71 atoms): 43 to 75 s each on 16 vCPUs (Intel Xeon).", "RPBE single point on a slab, with a search for lower electronic states, 2 runs (64 to 71 atoms): 33 to 82 s each on 16 vCPUs (AMD EPYC, Intel Xeon).", "rev-vdW-DF2 force constants of an adsorbate by finite differences in the DFT code, 2 runs (71 atoms): 473 to 630 s each on 16 vCPUs (Intel Xeon)."]}